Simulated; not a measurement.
{"fragment": "CH3C(CH2)CH3", "formula": "C4H8", "face": "NiAl(110)", "about": "Part of a network of reactions for the thermal atomic layer deposition of NiAl on itself. The slab was cut from the crystal at rev-vdW-DF2's lattice (a = 2.881 Å), and is 6.2 Å thick, with its lowest 50% of atoms held and Al and Ni outermost. In rev-vdW-DF2 it had the lowest surface energy of 8 endings of 5 low-index faces that aren't polar, each in its smallest cell, at chemical potentials midway between those of the film's equilibria with its two neighbouring solids. In rev-vdW-DF2's tests of this slab with Cl, CO and an adatom, a finer k-mesh than the energies' moved an energy of adsorption by up to 0.02 eV (1.2%), a wider cell (where the site was the same) by 0.01 eV (1.1%), and more held layers by 0.04 eV (2.9%), where the percentages are of those energies' mean size.", "method": "Plane-wave PAW DFT. rev-vdW-DF2 made the structures and vibrations, from starts that learned potentials proposed, and r²SCAN+rVV10, optB88-vdW and RPBE are single points on those structures. optB88-vdW is close kin to rev-vdW-DF2, so their agreement shows little, and RPBE has no dispersion, so it binds large fragments too weakly. A star marks what is adsorbed. Each fragment is alone in its cell on a clean face, where a film that grows is crowded and rough. Energies are electronic, with no zero-point energy unless they say so. The slab is Al32Ni32, with its lowest 32 atoms held, in a cell of 0.94 nm² by 25 Å, with a dipole correction. Its k-mesh is 2×2 shifted for structures and 3×3 for energies, which are extrapolated from a Gaussian smearing of 0.2 eV. Each energy had a search for lower electronic states. rev-vdW-DF2's also tested for a magnet, and the other methods have spin only where it found one. Free molecules and solids were relaxed in rev-vdW-DF2 too, in cells and meshes of their own, and each method has one cutoff for them and the slab. Atoms count as bonded within 1.22 times the sum of their covalent radii plus 0.1 Å, and hollows of different stacking aren't told apart. Wavenumbers are with the slab held still, so by the reduced mass the stretch of a bond to one of its atoms is too low, by up to about half where that atom is much the lighter.", "search": "The learned potential PET-MAD relaxed 112 starts, which were made by docking it at random sites. It then tried 64 changes to the lowest. Another learned potential relaxed 144 more starts. DFT relaxed 5 of the proposed structures.", "known_errors": ["Against 9 binding energies of H, O and small molecules on Ru, Rh and Ir, derived from measurements, the mean absolute error was 0.33 eV (29% of the mean size) in rev-vdW-DF2, 0.49 (43%) in r²SCAN+rVV10, 0.33 (29%) in optB88-vdW and 0.29 (25%) in RPBE. In rev-vdW-DF2, all of them were too strong. RPBE's error is mostly that of NH₃ and two alkanes, which it binds too weakly or not at all. In rev-vdW-DF2, 7 differences between them of over 0.2 eV (0.61 on average) were 25% off, and 100% had the right sign. So rev-vdW-DF2 missed our pass mark (0.2 eV and 25%, with differences under 50% off and 85% right in sign). Trends between faces are barely tested. No measured case had a halogen, a precursor or a large ligand, or was on Mo or a compound.", "A random 75 early fragments were searched again, about three times as hard and from another seed. In rev-vdW-DF2 that found a state over 0.1 eV lower (3% of a mean formation energy) in 6 of them, by at most 0.8 eV. The larger ones among them had had about 50 to 65 starts on PET-MAD, where later ones have 112."], "adsorption_energy_eV": {"reaction": "CH3C(CH2)CH3(g) → CH3C(CH2)CH3*", "rev-vdW-DF2": -0.49, "r²SCAN+rVV10": -0.55, "optB88-vdW": -0.57, "RPBE": 0.18, "range": "0.75 eV, 168% of their mean size (0.08 eV without RPBE)", "signs": "differ, but only by RPBE's"}, "formation_energy_eV": {"reaction": "4 CH4(g) → CH3C(CH2)CH3* + 4 H2(g)", "rev-vdW-DF2": 2.8, "r²SCAN+rVV10": 3.15, "optB88-vdW": 2.7, "RPBE": 3.86, "range": "1.16 eV, 37% of their mean size (0.45 eV without RPBE)", "signs": "agree"}, "desorption": {"about": "Whole, by detailed balance with an ideal gas, assuming that every collision sticks with no barrier, on 15 sites a nm². It may react sooner. The adsorbate's atoms vibrate harmonically on a rigid slab, with imaginary modes and those under 50 cm⁻¹ raised to that, which understates the entropy of what is loosely bound.", "°C": [200, 300, 400], "rev-vdW-DF2_zero_point_change_on_adsorbing_eV": 0.01, "free_energy_of_adsorption_at_10_Pa_eV": {"rev-vdW-DF2": [0.65, 0.88, 1.1], "r²SCAN+rVV10": [0.6, 0.82, 1.05], "optB88-vdW": [0.58, 0.81, 1.03]}, "log10_rate_constant_per_s": {"rev-vdW-DF2": [11.0, 11.7, 12.2], "r²SCAN+rVV10": [10.4, 11.2, 11.8], "optB88-vdW": [10.2, 11.1, 11.7], "range": [0.8, 0.6, 0.5]}, "unbound_at_this_structure_or_too_weakly_bound_for_a_rate_in": ["RPBE"]}, "in_rev-vdW-DF2": {"bonded": "no bond to the slab", "bonds_to_the_slab_Å": "none, and the nearest contact is 2.84 Å", "own_bonds_Å": {"C1–C4": 1.35, "C4–C5": 1.5, "C4–C9": 1.5}, "bader_charge_e": -0.03, "bader_charges_e": {"C1": -0.15, "C4": -0.01, "C5": 0.01, "C9": 0.01}, "work_function_eV": {"clean": 4.89, "with_it": 4.29}, "largest_move_of_a_slab_atom_Å": 0.1, "wavenumbers_cm-1": "31 39 55 75 112 125 158 199 379 427 429 715 808 874 929 960 967 1045 1053 1267 1351 1353 1375 1402 1415 1423 1442 1607 2880 2884 2958 2962 3018 3019 3029 3116", "poses_and_their_eV_above_it_on_the_structures_mesh": [["no bond to the slab", 0.0], ["C to 1 Ni (×2)", 0.19], ["C to 1 Ni (×2)", 0.2]], "structure_Å": "C1 0.00 0.00 2.88; H2 -1.00 -0.43 2.78; H3 0.08 1.09 2.78; C4 1.06 -0.75 3.24; C5 0.95 -2.23 3.43; H6 -0.08 -2.60 3.32; H7 1.33 -2.53 4.43; H8 1.58 -2.76 2.69; C9 2.42 -0.17 3.43; H10 3.13 -0.59 2.69; H11 2.82 -0.43 4.43; H12 2.43 0.93 3.32"}, "run_times": ["a search for a fragment's poses with the learned potential PET-MAD (76 atoms): 427 s on 16 vCPUs (AMD EPYC).", "relaxations with a learned potential, and not DFT (76 atoms): 22 s on one shared H100.", "rev-vdW-DF2 relaxation of a slab, 6 runs (64 to 76 atoms): 23 to 222 s each on 16 vCPUs (AMD EPYC).", "rev-vdW-DF2 single point on a slab, with a search for lower electronic states, 3 runs (64 to 76 atoms): 12 to 185 s each on 16 vCPUs (AMD EPYC).", "r²SCAN+rVV10 single point on a slab, with a search for lower electronic states, 2 runs (64 to 76 atoms): 68 to 139 s each on 16 vCPUs (AMD EPYC).", "optB88-vdW single point on a slab, with a search for lower electronic states, 2 runs (64 to 76 atoms): 25 to 41 s each on 16 vCPUs (AMD EPYC).", "RPBE single point on a slab, with a search for lower electronic states, 2 runs (64 to 76 atoms): 17 to 29 s each on 16 vCPUs (AMD EPYC).", "rev-vdW-DF2 force constants of an adsorbate by finite differences in the DFT code, 2 runs (76 atoms): 495 to 526 s each on 16 vCPUs (AMD EPYC)."]}